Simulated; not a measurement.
{"formula": "Cr3PdN", "space_group": "P-4m2", "property": "vacancy", "of": {"defect": "Cr vacancy", "site": ["Cr", "2g", 0, 0.5, 0.4733], "charge": 0}, "method": {"name": "r²SCAN supercell, relaxed in a fixed cell", "program": "dft", "known_error": "In 25 pure metals the vacancy's energy was 0.3 eV from the measured one on average and up to 1.1 eV off; no alloy or metallic compound was checked, and of magnetic compounds only two oxides, whose O vacancies were 0.3 and 0.9 eV too high."}, "notes": ["It is in an antiferromagnetic supercell of 80 atoms that repeats every 11.2 Å.", "An element's sites are numbered in the order in which the structure lists them.", "The remaining notes are on the crystal's structure and ground state.", "A non-collinear magnetic order, of which none was calculated, may be lower.", "r²SCAN can give a metal moments that are too large, or that the real one lacks, and can choose the wrong order.", "r²SCAN's large moments on Cr made several metals' volumes over 5% too large in our tests.", "r²SCAN puts the magnetic metals Cr, Fe and Co too low in energy beside many of their compounds, so this crystal's energy above the hull may be too high."], "caution": "Some of these results are doubtful; see the notes after them.", "structure": {"cell": {"a": 3.943, "c": 4.037}, "sites": [["Cr", "1a", 0, 0, 0], ["Cr", "2g", 0, 0.5, 0.4733], ["Pd", "1b", 0.5, 0.5, 0], ["N", "1d", 0, 0, 0.5]], "relaxed_in": "r²SCAN", "starting_structure": "a calculated one from the Materials Project"}, "values": {"formation_energy_with_its_atom_put_in_its_element_eV": 1.75, "the_same_with_no_atom_moved_eV": 2.04, "element_as": "antiferromagnetic bcc Cr (space group Im-3m)", "change_of_net_moment_muB": 2.6}, "ground_state": {"method": "r²SCAN", "program": "dft", "energy_above_hull_meV_per_atom": 24, "magnetic_order": "antiferromagnetic"}, "notes_on_the_results": {"notes": ["Of the sites that DFT relaxed, the cheapest is Cr2.", "Relaxing moves the nearest atoms: 2 N by 0.09 Å inwards.", "A learned potential (PET-OMat) gave DFT its first guesses, and found no other low minimum by pushing the atoms around this vacancy. Also relaxed: Cr1, 0.12 eV higher (its largest move is Cr's 0.10 Å).", "The crystal lies above a mixture that has elemental Cr, so Cr's chemical potential in it may be above the element's, which would raise the energy by as much.", "The remaining notes are on the crystal's structure and ground state.", "The crystal's relaxation began in space group Pm-3m with 5 atoms in the primitive cell, and didn't keep that symmetry."]}, "run_times": {"this_property": ["The learned potential PET-OMat, relaxations of a supercell with a vacancy (79 atoms, 2 defect positions): 45 s on 16 vCPUs (AMD EPYC).", "r²SCAN relaxation in a fixed cell, 3 runs (16 k-points, spin-polarised): from 76 s (79 atoms, 6 steps) to 2.0 min (79 atoms, 7 steps) on 16 vCPUs (AMD EPYC), summing to 5.1 min.", "r²SCAN single point, 5 runs (spin-polarised): from 15 s (10 atoms, 1,152 k-points) to 6.5 min (79 atoms, 144 k-points) on 16 vCPUs (AMD EPYC), summing to 14 min.", "r²SCAN single point (10 atoms, 128 k-points, spin-polarised): 17 s on 4 vCPUs (AMD EPYC).", "Together these used 5.3 vCPU-hours.", "Its runs, timed or not, include those on the perfect crystal, but not any shared ones behind its element's energy."]}}